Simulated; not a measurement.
{"conductor": "Pt (fcc)", "space_group": "Fm-3m (225)", "shape": "a free-standing (111) film", "atoms_in_the_bare_cut's_repeat": "Pt2", "nominal_thickness_nm_at_PBEsol's_lattice": 0.45, "series": ["The (111) films of Pt (fcc)"], "about": "The ballistic conductance counts the channels that are open along the current, with the atoms at rest. It's the most that this perfect periodic structure could pass, with ideal contacts, and isn't a resistivity: a real line conducts far less once it's longer than a mean free path, and roughness can scatter its surface's states most.", "method": "Plane-wave PAW DFT in VASP, in PBEsol, r²SCAN and RPBE, at 450 eV, with the datasets Pt, about 15 Å of vacuum and no dipole correction. The structure is PBEsol's, and in r²SCAN and RPBE it's scaled evenly to that method's own bulk volume, without being relaxed again. The self-consistent run, which gives the work function, has a Gaussian smearing of 0.06 eV, and k-points that span 60 Å or more. In its fixed potential we took the bands and their slopes at 750 k-points in PBEsol, on a mesh that is 2 times as fine near the Fermi level. Our own script then continued each level linearly across its cell of that mesh, found the chemical potential at 300 K, and averaged the number of open channels over the electrons' energies. The bulk's values are calculated likewise, along the same direction. The nominal thickness is that of a layer that holds the conductor's atoms at the bulk's mean volume for an atom. The excess energy is at 0 K, over as much of the bulk crystal as its atoms make. 1 fΩ m² is 10⁻¹⁵ Ω m², and one quantum is 77.5 µS.", "structure_found_by": "It's a flat cut through the crystal. It keeps PBEsol's bulk lattice along its plane, in the shortest repeat. PBEsol relaxed all its atoms, both as cut and from a shaken start with no symmetry. The shaken one ended no lower, to within 3 meV, so PBEsol then relaxed the other. Longer repeats and other packings weren't searched, so it needn't be the lowest form, and a real film might reconstruct or break up. PBEsol's relaxation has 0.1 eV of smearing, and k-points that span 40 Å or more. With those it also tried a start with parallel moments and one with mixed signs. No moment of 0.1 μB stayed that lowers the cell by 3 meV. PBEsol's final run at that structure had no spin and a conductance along [10-1] of 2.13 per fΩ m². Another start ended 4 meV lower, with a largest moment of 0.28 μB and a conductance along [10-1] of 2.05 per fΩ m². We then relaxed it once more, from that other start, with the final run's settings, and with each stage taking the last one's density. It then lay 4 meV below the first of those two states. The results are all at this last structure, where the other methods start from its moments, and take a start from larger ones only if it ends over 3 meV lower. Another magnetic order may be lower still.", "tests": "Our sums gave free electrons' exact conductance within 1% in one, two and three dimensions, but they can miscount at a node or a small gap, usually upwards, unless the mesh there is very fine. Several metals' bulk conductances are within about 1% of those that a second code, our DFT code, gave by another method, and CoSi's and CuAl2's within 3%. A finer mesh moved most tested bulks' by at most about 1%. In seven films, of Cu, Ru, Mo, NiAl, MoP, CoSi and NbAs, a cutoff of 600 eV, 5 Å more vacuum, denser k-points or a finer mesh for the bands moved r²SCAN's conductance by at most 1.1%, its excess energy by 0.4% and its work function by 0.03 eV (0.7%). ", "lab_check": "The conductance hasn't been checked against measurements. The work functions missed our check, on 24 clean faces of ten elements, in films of 1.5 nm or more, against Derry, Kern and Worth's recommended values (as arXiv:1902.07811 quotes them). On average r²SCAN's were 0.28 eV (5.9%) off, PBEsol's 0.20 eV (4.2%) and RPBE's 0.41 eV (8.7%), mostly too low, where our mark was 5%. Their changes between faces were 38 to 43% off, against a mark of 35%, though about 89% had the right sign.", "doubts": ["Some of these results are doubtful; see the notes after them."], "results": {"PBEsol": {"ballistic_conductance_along": {"[10-1]": {"in_quanta_of_2e2_over_h_per_nm_of_width": 11.9, "per_area_of_the_cross_section_per_fOhm_m2": 2.04, "the_bulk's_per_fOhm_m2": 2.14, "over_the_bulk's": 0.954, "quanta_with_the_chemical_potential_shifted_by_eV": {"-0.2": 11.8, "-0.1": 11.9, "+0.1": 10.8, "+0.2": 10.2}, "percent_in_the_up_spin": 47, "conductivity_over_the_bulk's_if_all_states_had_one_lifetime": 0.894}, "[1-21]": {"in_quanta_of_2e2_over_h_per_nm_of_width": 11.5, "per_area_of_the_cross_section_per_fOhm_m2": 1.96, "the_bulk's_per_fOhm_m2": 2.17, "over_the_bulk's": 0.907, "quanta_with_the_chemical_potential_shifted_by_eV": {"-0.2": 11.3, "-0.1": 11.4, "+0.1": 10.5, "+0.2": 9.85}, "percent_in_the_up_spin": 48, "conductivity_over_the_bulk's_if_all_states_had_one_lifetime": 0.894}}, "density_of_states_at_the_chemical_potential_per_eV_and_atom_of_the_conductor": 2.31, "the_bulk's_density_of_states": 2.0, "work_function_eV": 5.77, "excess_energy_eV_per_atom": 0.788, "excess_energy_per_nominal_surface_J_m2": 1.9, "moments_in_the_atoms'_spheres_muB": {"least": 0.29, "most": 0.29, "sum": 0.58}}, "r²SCAN": {"lengths_scaled_by": 1.0068, "ballistic_conductance_along": {"[10-1]": {"in_quanta_of_2e2_over_h_per_nm_of_width": 9.94, "per_area_of_the_cross_section_per_fOhm_m2": 1.69, "the_bulk's_per_fOhm_m2": 2.03, "over_the_bulk's": 0.832, "quanta_with_the_chemical_potential_shifted_by_eV": {"-0.2": 10.4, "-0.1": 9.79, "+0.1": 10.1, "+0.2": 9.78}, "percent_in_the_up_spin": 44, "conductivity_over_the_bulk's_if_all_states_had_one_lifetime": 0.924}, "[1-21]": {"in_quanta_of_2e2_over_h_per_nm_of_width": 9.48, "per_area_of_the_cross_section_per_fOhm_m2": 1.61, "the_bulk's_per_fOhm_m2": 2.06, "over_the_bulk's": 0.783, "quanta_with_the_chemical_potential_shifted_by_eV": {"-0.2": 10.0, "-0.1": 9.38, "+0.1": 9.62, "+0.2": 9.35}, "percent_in_the_up_spin": 44, "conductivity_over_the_bulk's_if_all_states_had_one_lifetime": 0.924}}, "density_of_states_at_the_chemical_potential_per_eV_and_atom_of_the_conductor": 1.31, "the_bulk's_density_of_states": 1.97, "work_function_eV": 5.68, "excess_energy_eV_per_atom": 0.72, "excess_energy_per_nominal_surface_J_m2": 1.71, "moments_in_the_atoms'_spheres_muB": {"least": 0.47, "most": 0.47, "sum": 0.94}}, "RPBE": {"lengths_scaled_by": 1.0189, "ballistic_conductance_along": {"[10-1]": {"in_quanta_of_2e2_over_h_per_nm_of_width": 10.7, "per_area_of_the_cross_section_per_fOhm_m2": 1.79, "the_bulk's_per_fOhm_m2": 2.01, "over_the_bulk's": 0.891, "quanta_with_the_chemical_potential_shifted_by_eV": {"-0.2": 11.2, "-0.1": 11.2, "+0.1": 10.4, "+0.2": 9.86}, "percent_in_the_up_spin": 44, "conductivity_over_the_bulk's_if_all_states_had_one_lifetime": 0.914}, "[1-21]": {"in_quanta_of_2e2_over_h_per_nm_of_width": 10.2, "per_area_of_the_cross_section_per_fOhm_m2": 1.72, "the_bulk's_per_fOhm_m2": 2.04, "over_the_bulk's": 0.841, "quanta_with_the_chemical_potential_shifted_by_eV": {"-0.2": 10.7, "-0.1": 10.8, "+0.1": 9.96, "+0.2": 9.52}, "percent_in_the_up_spin": 44, "conductivity_over_the_bulk's_if_all_states_had_one_lifetime": 0.914}}, "density_of_states_at_the_chemical_potential_per_eV_and_atom_of_the_conductor": 1.86, "the_bulk's_density_of_states": 2.21, "work_function_eV": 5.51, "excess_energy_eV_per_atom": 0.568, "excess_energy_per_nominal_surface_J_m2": 1.32, "moments_in_the_atoms'_spheres_muB": {"least": 0.38, "most": 0.38, "sum": 0.76}}, "PBEsol+SOC": {"no_result": "It's magnetic in PBEsol, and we added spin–orbit coupling only where there are no moments."}}, "agreement_on_the_conductance_per_area": {"[10-1]": {"range_across_methods_as_percent_of_their_mean": 19, "it_is": "below the bulk's in every method"}, "[1-21]": {"range_across_methods_as_percent_of_their_mean": 20, "it_is": "below the bulk's in every method"}}, "inside_the_film": {"about": "In PBEsol. The shares of the conductance along [10-1] weigh each state by its projections on the atoms' spheres, which favour d orbitals.", "layers": 2, "spacings_of_the_top_layers_in_the_bulk_and_here_A": [[2.262, 2.276]], "percent_of_the_conductance_by_layer_from_the_top": [["Pt", 50.0], ["Pt", 50.0]]}, "structure_in_PBEsol": {"repeat_A": [[2.7698, 0.0, 0.0], [1.3849, 2.3988, 0.0]], "currents'_directions": {"[10-1]": [1.0, 0.0, 0.0], "[1-21]": [0.0, -1.0, 0.0]}, "atoms_A": [["Pt", 1.385, 0.8, 7.512], ["Pt", 0.0, 0.0, 9.788]], "their_moments_muB": [0.29, 0.29]}, "notes_on_the_results": {"doubts": ["In PBEsol two starts ended in different states of the spins, and this is the lowest that we found.", "In PBEsol its moments gain under 5 meV, and weren't checked on denser k-points, so the state with no spin may be as low."]}, "run_times": ["PBEsol relaxation of a bulk crystal, in VASP, 2 runs (1 atoms): 8 to 11 s each on 16 vCPUs (AMD EPYC).", "PBEsol bands of a bulk crystal, in VASP (1 atoms): 111 s on 16 vCPUs (AMD EPYC).", "r²SCAN relaxation of a bulk crystal, in VASP, 2 runs (1 atoms): 14 to 28 s each on 16 vCPUs (AMD EPYC).", "r²SCAN bands of a bulk crystal, in VASP (1 atoms): 319 s on 16 vCPUs (AMD EPYC).", "RPBE relaxation of a bulk crystal, in VASP, 2 runs (1 atoms): 6 to 22 s each on 16 vCPUs (AMD EPYC).", "RPBE bands of a bulk crystal, in VASP (1 atoms): 39 s on 16 vCPUs (AMD EPYC).", "PBEsol bands with spin–orbit coupling of a bulk crystal, in VASP (1 atoms): 564 s on 16 vCPUs (AMD EPYC).", "PBEsol relaxation of a film, in VASP, 3 runs (2 atoms): 14 to 58 s each on 16 vCPUs (AMD EPYC, Intel Xeon).", "PBEsol single point of a film, in VASP, 4 runs (2 atoms): 19 to 45 s each on 16 vCPUs (AMD EPYC, Intel Xeon).", "PBEsol bands of a film, in VASP, 2 runs (2 atoms): 170 to 281 s each on 16 vCPUs (AMD EPYC, Intel Xeon).", "PBEsol single point of a bulk crystal, in VASP (1 atoms): 41 s on 16 vCPUs (AMD EPYC).", "r²SCAN bands of a film, in VASP, 2 runs (2 atoms): 642 to 1,173 s each on 16 vCPUs (AMD EPYC).", "r²SCAN single point of a bulk crystal, in VASP (1 atoms): 48 s on 16 vCPUs (AMD EPYC).", "RPBE bands of a film, in VASP, 2 runs (2 atoms): 224 to 432 s each on 16 vCPUs (AMD EPYC).", "RPBE single point of a bulk crystal, in VASP (1 atoms): 27 s on 16 vCPUs (Intel Xeon).", "PBEsol relaxation and then bands of a film, in VASP (2 atoms): 319 s on 16 vCPUs (Intel Xeon).", "r²SCAN single point of a film, in VASP (2 atoms): 108 s on 16 vCPUs (Intel Xeon).", "RPBE single point of a film, in VASP (2 atoms): 61 s on 16 vCPUs (AMD EPYC)."]}